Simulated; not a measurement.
{"formula": "AlCl4", "space_group": "P-1", "property": "relaxed structure and formation energy", "method": {"name": "r²SCAN+rVV10", "program": "dft", "known_error": "On crystals of molecules or chains in our tests, it missed measured formation enthalpies by 0.07 eV per atom and volumes by 3% on average. Its competing phases and elements may have used any of our builds. Put on one zero, their energies agreed within 0.13 meV per atom in nine of ten, but about one magnetic run in fifty ended in another state."}, "notes": ["The hull is built from a list of measured and predicted phases of these elements, in the same method. Most of those were relaxed by a learned potential and then loosely by DFT, which in a few left the potential's cell as it was.", "A label such as Cl1 counts that element's sites, in the structure's order.", "The formation energy is relative to fcc Al and Cl₂ molecules.", "The gap of a halide in r²SCAN+rVV10 is typically 25 to 35% too narrow, by our tests."], "caution": "Some of these results are doubtful; see the notes after them.", "values": {"formation_energy_eV_per_atom": -1.468, "energy_above_hull_meV_per_atom": 58, "cohesive_energy_eV_per_atom": 3.27, "band_gap_eV": 3.26, "gap_is_direct": false, "least_direct_gap_eV": 3.3, "density_g_per_cm3": 2.1, "volume_Å3_per_atom": 26.63, "magnetic_order": "none", "dimensions_of_bonding": 1, "is_polar": false, "nearest_neighbours_Å": {"Cl–Cl": 2.02, "Al–Cl": 2.1}, "neighbours": {"Al": "5 Cl at 2.10 to 2.44 Å [AlCl₅ trigonal bipyramid]", "Cl1": "2 Al at 2.20 and 2.42 Å (95° apart)", "Cl2": "1 Al at 2.10 Å", "Cl3": "1 Cl at 2.02 Å", "Cl4": "2 Al at 2.20 and 2.44 Å (95° apart)"}, "shortest_distances_of_other_pairs_Å": {"Al–Al": 3.41}, "lowest_mixture_of_other_formulas": [{"formula": "AlCl3", "space_group": "C2/m", "share_of_atoms": 0.8, "formation_energy_eV_per_atom": -1.856, "structure_is_from": "the Materials Project"}, {"formula": "Cl2", "space_group": "Cmce", "share_of_atoms": 0.2, "formation_energy_eV_per_atom": -0.207, "structure_is_from": "the Materials Project"}], "energy_above_that_mixture_meV_per_atom": 58}, "structure": {"cell": {"a": 6.291, "b": 6.606, "c": 6.882, "alpha": 89.6, "beta": 93.16, "gamma": 68.92}, "sites": [["Al", "2i", 0.2309, 0.0354, 0.4079], ["Cl", "2i", -0.0126, 0.2005, 0.626], ["Cl", "2i", 0.1724, 0.1586, 0.1204], ["Cl", "2i", 0.3369, 0.5951, 0.9634], ["Cl", "2i", 0.4609, 0.2481, 0.5114]], "relaxed_in": "r²SCAN+rVV10", "before_relaxation": {"source": "a calculated one from the Open Quantum Materials Database", "space_group": "P-1", "cell": {"a": 6.265, "b": 7.167, "c": 7.808, "alpha": 89.67, "beta": 88.22, "gamma": 65.43}, "sites": [["Al", "2i", 0.2177, 0.0713, 0.4394], ["Cl", "2i", 0.0022, 0.1083, 0.6768], ["Cl", "2i", 0.1186, 0.2991, 0.2486], ["Cl", "2i", 0.3492, 0.5671, 0.9371], ["Cl", "2i", 0.4562, 0.2122, 0.5876]]}}, "notes_on_the_results": {"notes": ["DFT reaches this structure both by itself and after a learned potential has taken the relaxation's first steps. No distortion of lower symmetry was looked for, except any that an order of spins or orbitals brings, so the crystal may be unstable against one.", "The crystal's relaxation moved far from the starting structure.", "Through its 5 Cl, Al shares edges with 2 Al.", "The strongest bonds, judged by their lengths, form chains and separate Cl₂ groups, and the shortest contact between those is Cl–Cl at 3.05 Å.", "Another structure of this formula, one from OQMD in space group C2/m, lies 25 meV per atom below the crystal. That structure has a formation energy of −1.493 eV per atom and 26.5 Å³ per atom, and is listed with 10 atoms in its primitive cell. On its own mesh of k-points, that structure's gap is 2.9 eV in r²SCAN+rVV10.", "No moments survive from a start with parallel spins.", "The band gap is indirect, from Γ to the zone-boundary point k = (0.5, 0.5, 0). The least direct gap lies at Γ. Here k is in the reciprocal axes of the conventional cell."]}, "run_times": {"relaxation_and_ground_state": ["The learned potential PET-MAD, first guess at the structure, which DFT may not use (10 atoms): 9 s on 4 vCPUs (AMD EPYC).", "r²SCAN+rVV10 single point, 2 runs (10 atoms, 48 k-points, spin-polarised): 6 to 9 s each on 16 vCPUs (Intel Xeon).", "r²SCAN+rVV10 relaxation, 5 runs (10 atoms): from 5 s (48 k-points, 2 steps) to 26 s (48 k-points, 16 steps) on 16 vCPUs (Intel Xeon), summing to 65 s.", "r²SCAN+rVV10 single point with band energies, 2 runs (10 atoms, 48 k-points): 7 s (bands at 52 k-points) and 14 s (bands at 155 k-points) on 16 vCPUs (Intel Xeon).", "Together these used 28 vCPU-minutes."]}}